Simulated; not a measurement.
{"formula": "Ba2GeTe2S2", "space_group": "P2_1/m", "property": "Seebeck coefficient against doping and temperature", "of": {"carriers": "holes"}, "method": {"name": "Boltzmann equation at a constant relaxation time, on HSE06's bands with spin–orbit coupling, as our own script fitted them to its levels and r²SCAN's", "program": "The DFT code and BoltzTraP2 26.3.1", "known_error": "In our only tests with gaps over 1 eV in r²SCAN, on three oxides and TiCoSb, whose gaps reach 2.2 eV, it fell short of all 14 measured coefficients, typically by a third. Our checks add no k-points between the lines that a note describes, so a value can occasionally be off by several times what they show, above all where many bands cross near an edge, as in a supercell."}, "notes": ["Each mass is that of one parabolic band with as many holes and the same conductivity or Seebeck coefficient.", "The values without an axis are for grains of all orientations side by side. In so low a symmetry the axes are the conductivity's principal ones, which are found anew at each doping and temperature.", "While one sign of carrier conducts, the coefficient depends on how the relaxation time changes with energy, and not on its length. The second set of values has scattering in proportion to the density of states, which in doped crystals missed measurements by more, nearly always falling short, and sometimes had the wrong sign.", "The highest power factor is sought among the dopings of 10¹⁷ to 10²¹ per cm³ that give the coefficient the carriers' own sign, and leave the Fermi level within 0.5 eV of the gap.", "Doping only moves the Fermi level in the static crystal's bands, which is crude at 10²¹ per cm³. Phonon drag and polarons are left out, and whether the crystal can be so doped or so heated isn't calculated.", "The remaining notes are on the crystal's structure and ground state.", "Without spin–orbit coupling, a narrow gap in r²SCAN+rVV10 of a compound of Sb, Te, Hg or Tl can be too wide as well as too narrow.", "With spin–orbit coupling a gap in r²SCAN+rVV10 is usually too narrow, so it needn't be nearer the real one than the gap without."], "structure": {"cell": {"a": 7.319, "b": 7.034, "c": 9.111, "beta": 108.2}, "sites": [["Ba", "2e", 0.2117, 0.25, 0.0529], ["Ba", "2e", 0.2097, 0.25, 0.5521], ["Ge", "2e", 0.7841, 0.25, 0.1963], ["Te", "2e", 0.6121, 0.25, 0.4032], ["Te", "2e", 0.6139, 0.25, 0.9036], ["S", "4f", 0.0144, 0.504, 0.7519]], "relaxed_in": "r²SCAN+rVV10", "starting_structure": "a calculated one from the Open Quantum Materials Database"}, "values": {"net_doping_per_cm3": [1e+18, 1e+19, 1e+20, 1e+21], "seebeck_coefficient_microvolt_per_K": {"300 K": [423, 232, 85, 19], "600 K": [525, 329, 154, 41], "900 K": [587, 390, 204, 66]}, "seebeck_coefficient_with_scattering_by_density_of_states_microvolt_per_K": {"300 K": [366, 177, 39, -15], "600 K": [456, 261, 87, -12], "900 K": [512, 316, 130, -3]}, "seebeck_coefficient_by_axis_microvolt_per_K": {"best conducting": {"300 K": [424, 233, 85, 31], "600 K": [526, 331, 156, 52], "900 K": [591, 394, 209, 72]}, "second": {"300 K": [422, 231, 86, -4], "600 K": [525, 329, 154, 22], "900 K": [585, 388, 201, 62]}, "third": {"300 K": [421, 230, 83, -9], "600 K": [519, 323, 146, 12], "900 K": [574, 377, 189, 42]}}, "conductivity_over_relaxation_time_1e18_per_ohm_m_s": {"300 K": [0.05, 0.49, 4.1, 21], "600 K": [0.042, 0.41, 3.6, 19], "900 K": [0.034, 0.34, 3.1, 18]}, "conductivity_over_relaxation_time_by_axis_1e18_per_ohm_m_s": {"best conducting": {"300 K": [0.09, 0.88, 7.4, 41], "600 K": [0.075, 0.74, 6.6, 39], "900 K": [0.062, 0.62, 5.7, 35]}, "second": {"300 K": [0.034, 0.33, 2.8, 13], "600 K": [0.028, 0.28, 2.5, 12], "900 K": [0.023, 0.23, 2.1, 11]}, "third": {"300 K": [0.027, 0.26, 2.1, 7.8], "600 K": [0.022, 0.21, 1.9, 7.2], "900 K": [0.017, 0.17, 1.5, 6.7]}}, "undoped_seebeck_coefficient_microvolt_per_K": {"900 K": -209}, "undoped_seebeck_coefficient_with_scattering_by_density_of_states_microvolt_per_K": {"900 K": -98}, "undoped_seebeck_coefficient_by_axis_microvolt_per_K": {"best conducting": {"900 K": -717}, "second": {"900 K": 533}, "third": {"900 K": 111}}, "undoped_conductivity_over_relaxation_time_1e18_per_ohm_m_s": {"900 K": 0.00048}, "undoped_conductivity_over_relaxation_time_by_axis_1e18_per_ohm_m_s": {"best conducting": {"900 K": 0.0008}, "second": {"900 K": 0.00047}, "third": {"900 K": 0.00018}}, "undoped_carriers_of_each_sign_per_cm3": {"900 K": 5800000000000000.0}, "fermi_level_below_the_valence_band_top_eV": {"300 K": [-0.06, 0.0, 0.11, 0.37], "600 K": [-0.19, -0.06, 0.09, 0.36], "900 K": [-0.34, -0.16, 0.04, 0.34]}, "conductivity_mass_in_electron_masses": {"300 K": [0.56, 0.57, 0.68, 1.4], "600 K": [0.67, 0.68, 0.77, 1.5], "900 K": [0.83, 0.84, 0.92, 1.6]}, "seebeck_mass_in_electron_masses": {"300 K": [0.58, 0.59, 0.64, 0.63], "600 K": [0.64, 0.64, 0.68, 0.69], "900 K": [0.69, 0.69, 0.72, 0.76]}, "highest_power_factor_over_relaxation_time_1e10_W_per_m_K2_s": {"300 K": 3.3, "600 K": 8.6, "900 K": 14}, "doping_at_that_power_factor_per_cm3": {"300 K": 4e+19, "600 K": 1e+20, "900 K": 2e+20}, "seebeck_coefficient_at_that_power_factor_microvolt_per_K": {"300 K": 136, "600 K": 142, "900 K": 158}, "gap_of_these_bands_eV": 1.49}, "ground_state": {"method": "r²SCAN+rVV10", "program": "dft", "energy_above_hull_meV_per_atom": 0, "magnetic_order": "none"}, "notes_on_the_results": {"notes": ["The bands are r²SCAN's, corrected by a fit to HSE06's own levels at 36 k-points. Near the edges the fit misses a point that is left out of it by about 1 meV, on average.", "The bands have a gap of 1.49 eV, against a gap of 1.08 eV in r²SCAN with spin–orbit coupling.", "Within 0.3 eV of their top, the valence bands have maxima at Γ (one valley).", "The sums count the calculated bands' states within 1.2 eV of the band edges, with BoltzTraP2's limit on the Fermi function's argument (fd._FD_XMAX) set to 60. For the second set, our script finds the mean squared velocity at each energy in bins of 0.005 meV, on up to eight randomly shifted k-meshes.", "BoltzTraP2 interpolated the bands from 1,082 k-points that symmetry leaves distinct, and misses further points near the edges by about 1 meV. The crystal's lattice planes lie up to 8.7 Å apart, so each k-point near a band edge was put on a line of 12 across the zone, at right angles to those planes. As a check, the sums were repeated with lines of half as many, and with a Fourier series that is smoother from one line to the next, each time with other random shifts. That changes the given tables of Seebeck coefficients and conductivities by 1% or less, with a coefficient's size taken as at least 86 μV/K and at most 500.", "The undoped values hang on the gap, and the coefficient above all on the assumption that electrons and holes have the same relaxation time. At 900 K they hold only for a perfect crystal, since a real one's defects can outnumber so few carriers. At 300 and 600 K so few carriers cross the gap that they aren't given."]}, "run_times": {"this_property": ["r²SCAN single point (14 atoms, 24 k-points): 14 s on 4 vCPUs (AMD EPYC).", "r²SCAN single point (14 atoms, 90 k-points): 10 s on 16 vCPUs (AMD EPYC).", "r²SCAN single point with band energies (14 atoms, 24 k-points, bands at 76 k-points): 15 s on 16 vCPUs (AMD EPYC).", "r²SCAN single point with band energies (14 atoms, 24 k-points, bands at 21 k-points): 22 s on 4 vCPUs (AMD EPYC).", "r²SCAN+SOC single point with band energies, 6 runs (14 atoms, 24 k-points): from 23 s (bands at 6 k-points) to 3.3 min (bands at 95 k-points) on 16 vCPUs (Intel Xeon), summing to 10 min.", "Gaussian-process model of a hybrid's correction to the bands, 3 runs: 2 s each on 4 vCPUs (AMD EPYC), summing to 6 s.", "HSE06+SOC single point with band energies, 3 runs (14 atoms, 12 k-points, light settings): from 87 s (bands at 9 k-points) to 2.0 min (bands at 12 k-points) on 32 vCPUs (Intel Xeon), summing to 5.2 min.", "r²SCAN+SOC single point with band energies, 8 runs (14 atoms, 24 k-points): from 53 s to 2.8 min (both of those: bands at 96 k-points) on 16 vCPUs (Intel Xeon), summing to 14 min.", "BoltzTraP2, band interpolation and Boltzmann transport, 3 runs (14 atoms, 8 bands): from 7 s to 9 s (both of those: 1,082 irreducible k-points) on 4 vCPUs (AMD EPYC), summing to 24 s.", "BoltzTraP2, band interpolation and search for valleys (14 atoms, 8 bands, 318 irreducible k-points): 2 s on 4 vCPUs (AMD EPYC).", "Together these used 9.4 vCPU-hours."]}}